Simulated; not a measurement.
{"formula": "MgNiFe4O8", "space_group": "C2/m", "property": "orbital make-up of the electronic states", "method": {"name": "r²SCAN+U (U = 2.4 eV on Ni and 2.5 eV on Fe), with Löwdin's projections of the states", "program": "our DFT code", "known_error": "In our tests on eleven compounds of Cr to Ni, VASP's U, which acts on other orbitals than our DFT code's, gave the d states 1 to 9 points more of the valence edge, in one made the lowest empty state another band's, and moved the d states' centre up by up to 0.4 eV and the anion's p down by up to 0.6 in the five where those were compared, while another choice of orbitals often changes a share by 10 to 60% of itself."}, "notes": ["Our DFT code projects the states on free atoms' orbitals, made orthogonal by Löwdin's method, and our own script averages over energy, so counts and shares are approximate.", "A shell's centre is the mean energy of the middle 80% of its filled states, over all its element's atoms, and its marks are the means around their 10% and 90% points. Its count includes its share of the bonds, so a formally empty shell has one too.", "What a shell has below the lowest energy that is counted, as in the 2s bands of N, O and F, is left out, so its count can be short.", "Energies are from the valence-band top, and states are counted down to −12 eV. A shell may have gaps between its marks, so its centre is a mean and needn't be a level. Weight in a distant band can pull a mark far out, and the centre too.", "The U lowers the filled states of the shell that it acts on and raises the empty ones, so these figures depend on its size.", "The shares of the highest filled and the lowest empty state are means over any states that are degenerate with them. Those within 0.3 eV can differ, since a flatter band nearby can outweigh that state.", "The rest of the states lies in shells that aren't named, such as most elements' outer s, or in no orbital, as between the atoms. Most metals' empty p shells aren't projected on, so their neighbours' counts and shares take in part of that weight.", "The remaining notes are on the crystal's structure and ground state.", "In our tests on oxides, the gap in r²SCAN with a U missed measured ones by 0.5 eV on average, and was about as often too wide as too narrow.", "r²SCAN+U can choose the wrong magnetic order, or give one to a crystal that really has none."], "values": {"filled_shells": {"Ni 3d": {"electrons_per_atom": 8.2, "centre_eV": -2.83, "lower_mark_eV": -5.5, "upper_mark_eV": -1.1}, "Fe 3d": {"electrons_per_atom": 5.7, "centre_eV": -6.01, "lower_mark_eV": -7.4, "upper_mark_eV": -2.2}, "O 2p": {"electrons_per_atom": 5.2, "centre_eV": -3.42, "lower_mark_eV": -6.4, "upper_mark_eV": -1.3}}, "shares_within_0.3_eV_of_the_valence_band_top_percent": {"O 2p": 75, "Ni 3d": 13, "Fe 3d": 11, "the rest": 1}, "shares_within_0.3_eV_of_the_conduction_band_bottom_percent": {"Fe 3d": 92, "O 2p": 6, "the rest": 2}, "shares_of_the_highest_filled_state_percent": {"O 2p": 77, "Ni 3d": 11, "Fe 3d": 10, "the rest": 1}, "shares_of_the_lowest_empty_state_percent": {"Fe 3d": 94, "O 2p": 3, "the rest": 3}, "other_spins_edge_below_the_valence_band_top_eV": 0.7, "other_spins_edge_above_the_conduction_band_bottom_eV": 0.64, "top_and_bottom_have_opposite_spins": true}, "structure": {"cell": {"a": 10.187, "b": 5.934, "c": 5.905, "beta": 124.88}, "sites": [["Mg", "2a", 0, 0, 0], ["Ni", "2c", 0, 0, 0.5], ["Fe", "4f", 0.25, 0.25, 0.5], ["Fe", "4i", 0.3799, 0, 0.1308], ["O", "4i", 0.2472, 0, 0.2627], ["O", "4i", 0.2486, 0, 0.7366], ["O", "8j", 0.0107, 0.2413, 0.2612]], "relaxed_in": "r²SCAN+U (U = 2.4 eV on Ni and 2.5 eV on Fe)", "starting_structure": "a calculated one from the Materials Project"}, "ground_state": {"method": "r²SCAN+U", "program": "our DFT code", "energy_above_hull_meV_per_atom": 1, "magnetic_order": "ferrimagnetic"}, "run_times": {"this_property": ["Our DFT code, r²SCAN+U single point with density of states (14 atoms, 5×5×5 k-mesh, 12×12×12 k-mesh for the density of states, spin-polarised): 58 s on 16 vCPUs (AMD EPYC)."]}}